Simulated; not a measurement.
{"material": "amorphous Ta₁₆Zr₁₅La₅Te₆₄ oxide", "family": "optical oxide films and glasses", "design": {"base": "Te", "second": "Zr", "second_percent": 15, "third": "Ta", "third_percent": 16, "fourth": "La", "fourth_percent": 5}, "nominal_atomic_percent": {"La": 1.64, "O": 67.27, "Ta": 5.24, "Te": 20.95, "Zr": 4.91}, "method": "One cell of this glass, which learned potentials quenched from the melt and DFT then relaxed. One cell's values scatter about the glass's. Springs kept the hot anions from pairing. So fast a quench leaves more disorder than a real glass has, and the composition may really crystallise or unmix. VASP then calculated the cells in r²SCAN+rVV10 at one k-point, without spin. A learned potential proposes how the ions follow a strain or a field, and directions in which it slides are pinned. That can leave one cell's modulus a fifth too high. The moduli are Voigt's averages, an upper bound. Neighbours are counted within 1.32 times the cation's usual distance to its three nearest anions, and their means are over the cations. The mean bond length averages each kind of bond's median. The formation energy is from the elements' crystals and molecules, with no correction. The electrons' responses are plain r²SCAN's. The spectrum is of independent electrons on a finer mesh, with the empty bands raised by HSE06's shift. Tauc's line is fitted where α is 30,000 to 200,000 per cm, and no gap is given where it ends well below the cells' lowest transitions. The index is at 633 nm, from ε∞ in a finite field, with that spectrum's dispersion.", "check_against_measurements": {"summary": "Against measurements on dense films and bulk glasses of oxides and oxynitrides, this method's mean error, and its root-mean-square error in a change, were: density 1% low and 5% (45 cases); Young's modulus 18% low and 21% (29 cases); index 1% high and 3% (34 cases); dielectric constant κ 3% low and 37% (76 cases); Tauc gap 13% low and 23% (31 cases, and 1 with no value). Over amorphous materials of all sorts, they were 1% high and 2% for 50 bond lengths, and 1% high and 13% for 53 coordination numbers. No formation energy or thermal conductivity was compared.", "properties": {"density": {"bar": "met", "least_change_taken_as_resolved": "12%"}, "Young's modulus": {"bar": "missed, with an error in a change of 21% (23% among films), against a bar of 11% and 64% for predicting no change", "least_change_taken_as_resolved": "26%"}, "refractive index": {"bar": "missed, with an error in a change of 4.1% among films, against a bar of 3.5% and 19% for predicting no change", "least_change_taken_as_resolved": "7%"}, "dielectric constant κ": {"bar": "missed, with an error in a change of 37% (45% among films), against a bar of 15% and 90% for predicting no change", "least_change_taken_as_resolved": "57%"}, "Tauc gap": {"bar": "missed, with an error in a change of 23%, against a bar of 9% and 39% for predicting no change", "least_change_taken_as_resolved": "26%"}, "mean bond length": {"bar": "missed, with an error in a change of 2.7% among films, against a bar of 2% and 22% for predicting no change", "least_change_taken_as_resolved": "4%"}, "mean coordination number": {"bar": "missed, with an error in a change of 13% (15% among films), against a bar of 10% and 69% for predicting no change", "least_change_taken_as_resolved": "17%"}}}, "atoms_in_the_cell": {"La": 2, "O": 70, "Ta": 6, "Te": 21, "Zr": 5}, "density_g_per_cm3": 5.894, "youngs_modulus_gpa": 54.026, "mean_coordination": 4.647, "mean_bond_length_angstrom": 2.032, "formation_energy_ev_per_atom": -2.002, "static_dielectric_constant": 18.848, "refractive_index": 2.13, "tauc_gap_ev": 3.687, "bulk_modulus_gpa": 42.199, "shear_modulus_gpa": 20.995, "electronic_dielectric_constant": 4.306, "hse06_gap_between_levels_at_gamma_ev": 3.88, "failures": [], "structure_from_the_learned_potential": {"cubic_cell_side_angstrom": 11.628, "positions_angstrom": {"La": [[5.654, 2.577, 8.005], [8.405, 9.18, 5.7]], "O": [[3.207, 2.962, 4.207], [7.742, 7.274, 11.052], [0.561, 9.766, 6.377], [2.82, 10.371, 7.776], [10.388, 6.585, 11.467], [9.707, 7.823, 7.372], [5.552, 8.796, 6.251], [9.071, 0.298, 2.649], [10.322, 3.947, 10.336], [3.521, 7.834, 8.016], [6.216, 7.801, 9.168], [1.512, 0.997, 2.739], [4.836, 11.14, 0.737], [9.555, 9.058, 10.036], [0.579, 2.23, 4.944], [0.86, 8.861, 8.998], [10.884, 11.348, 0.224], [5.428, 3.506, 5.875], [1.093, 6.071, 1.015], [10.149, 2.28, 7.858], [4.966, 5.328, 8.424], [3.107, 5.706, 3.822], [7.779, 2.534, 3.956], [3.038, 1.469, 0.482], [0.144, 8.473, 2.495], [6.092, 1.868, 11.055], [7.18, 6.838, 7.039], [6.482, 3.658, 1.556], [2.699, 4.642, 6.541], [6.707, 0.535, 7.691], [4.498, 6.78, 10.989], [10.271, 2.618, 1.144], [7.576, 10.249, 0.98], [7.432, 11.387, 4.924], [9.496, 11.394, 6.882], [8.441, 0.923, 11.44], [5.064, 7.738, 3.656], [8.727, 4.929, 0.901], [6.282, 6.942, 1.461], [3.694, 4.252, 0.572], [6.1, 4.552, 10.658], [11.156, 5.053, 7.89], [6.617, 1.016, 2.021], [1.285, 3.097, 8.276], [7.733, 9.605, 7.966], [11.299, 7.799, 4.914], [3.941, 0.453, 3.173], [6.621, 10.844, 10.148], [11.558, 4.965, 5.082], [1.015, 9.366, 0.048], [4.249, 0.454, 9.396], [8.882, 6.713, 4.953], [2.275, 5.478, 9.479], [10.457, 5.916, 2.42], [4.852, 6.185, 5.951], [10.287, 10.282, 4.342], [8.766, 5.778, 9.053], [5.473, 4.933, 3.588], [11.254, 11.55, 9.061], [1.073, 3.418, 11.615], [0.458, 3.975, 2.567], [3.43, 1.724, 7.162], [3.507, 9.593, 10.471], [1.069, 6.851, 7.084], [2.766, 8.533, 5.431], [8.012, 9.118, 3.379], [7.842, 3.153, 8.988], [9.029, 4.687, 6.6], [3.734, 3.003, 9.522], [3.269, 8.379, 1.345]], "Ta": [[1.457, 4.938, 7.934], [5.189, 7.005, 7.67], [4.046, 4.611, 5.199], [6.559, 0.145, 0.256], [1.776, 8.67, 7.398], [9.458, 4.091, 8.683]], "Te": [[2.393, 8.117, 11.356], [5.941, 7.935, 11.469], [7.32, 3.362, 11.385], [2.355, 3.144, 1.324], [2.369, 1.3, 4.423], [0.602, 6.62, 2.781], [4.374, 10.272, 8.887], [3.091, 11.48, 1.552], [8.949, 6.79, 1.029], [4.428, 9.136, 4.795], [9.067, 10.019, 2.161], [0.37, 9.48, 4.373], [7.598, 5.544, 5.675], [4.513, 6.238, 2.514], [7.964, 11.304, 8.746], [6.072, 2.523, 2.997], [11.052, 0.72, 7.353], [10.269, 1.434, 11.309], [11.073, 3.496, 4.063], [2.578, 1.638, 8.813], [8.779, 0.888, 4.462]], "Zr": [[10.676, 6.441, 6.342], [11.268, 9.909, 10.296], [8.381, 7.746, 8.981], [4.115, 4.877, 10.31], [11.017, 4.629, 0.562]]}}, "structure_relaxed_by_dft": {"cubic_cell_side_angstrom": 11.655, "positions_angstrom": {"La": [[5.677, 2.577, 7.998], [8.459, 9.197, 5.713]], "O": [[3.189, 2.963, 4.26], [7.769, 7.269, 11.065], [0.586, 9.784, 6.385], [2.853, 10.36, 7.809], [10.402, 6.603, 11.454], [9.744, 7.828, 7.377], [5.551, 8.761, 6.283], [9.076, 0.286, 2.693], [10.372, 3.968, 10.321], [3.533, 7.826, 8.058], [6.248, 7.792, 9.182], [1.507, 1.029, 2.703], [4.818, 11.212, 0.719], [9.555, 9.104, 10.034], [0.544, 2.253, 4.871], [0.856, 8.875, 9.014], [10.928, 11.401, 0.182], [5.437, 3.518, 5.883], [1.089, 6.15, 0.993], [10.163, 2.267, 7.868], [5.014, 5.32, 8.456], [3.113, 5.707, 3.813], [7.761, 2.496, 3.995], [2.994, 1.494, 0.456], [0.089, 8.504, 2.524], [6.128, 1.898, 11.132], [7.207, 6.834, 7.032], [6.576, 3.655, 1.601], [2.697, 4.645, 6.56], [6.77, 0.561, 7.745], [4.527, 6.805, 11.027], [10.34, 2.623, 1.099], [7.551, 10.271, 1.042], [7.468, 11.401, 4.956], [9.54, 11.407, 6.918], [8.466, 0.901, 11.552], [5.034, 7.757, 3.675], [8.755, 4.96, 0.881], [6.327, 6.948, 1.459], [3.713, 4.261, 0.57], [6.125, 4.592, 10.751], [11.188, 5.049, 7.871], [6.608, 1.008, 2.056], [1.292, 3.098, 8.326], [7.738, 9.628, 7.977], [11.374, 7.821, 4.943], [3.91, 0.489, 3.147], [6.663, 10.887, 10.186], [11.565, 4.972, 5.053], [0.936, 9.306, 0.057], [4.256, 0.433, 9.426], [8.93, 6.719, 4.971], [2.296, 5.49, 9.507], [10.493, 5.947, 2.391], [4.846, 6.182, 5.973], [10.336, 10.299, 4.361], [8.81, 5.793, 9.052], [5.476, 4.948, 3.596], [11.321, 11.581, 9.052], [1.117, 3.485, 11.616], [0.467, 4.013, 2.531], [3.408, 1.716, 7.217], [3.396, 9.662, 10.543], [1.084, 6.858, 7.12], [2.786, 8.533, 5.463], [8.066, 9.132, 3.398], [7.852, 3.192, 9.001], [9.037, 4.677, 6.598], [3.769, 3.009, 9.554], [3.18, 8.366, 1.388]], "Ta": [[1.467, 4.945, 7.958], [5.207, 7.014, 7.685], [4.041, 4.613, 5.206], [6.575, 0.155, 0.271], [1.789, 8.684, 7.417], [9.478, 4.095, 8.67]], "Te": [[2.353, 8.107, 11.409], [5.984, 7.926, 11.507], [7.339, 3.397, 11.438], [2.367, 3.175, 1.309], [2.326, 1.312, 4.399], [0.595, 6.668, 2.762], [4.347, 10.272, 8.989], [3.077, 11.54, 1.523], [8.988, 6.81, 1.013], [4.438, 9.141, 4.837], [9.073, 10.051, 2.168], [0.38, 9.502, 4.387], [7.637, 5.56, 5.666], [4.518, 6.249, 2.534], [7.995, 11.308, 8.778], [6.081, 2.518, 3.006], [11.086, 0.724, 7.362], [10.265, 1.433, 11.306], [11.081, 3.531, 4.0], [2.593, 1.662, 8.877], [8.796, 0.886, 4.493]], "Zr": [[10.73, 6.453, 6.344], [11.292, 9.932, 10.302], [8.407, 7.755, 8.985], [4.136, 4.903, 10.324], [11.059, 4.647, 0.509]]}}, "run_times": ["melt and quench on the learned potential PET-MAD-S 1.6, 6 runs (98 to 104 atoms): 3,683 to 5,602 s each on 4 vCPUs (Intel Xeon).", "r²SCAN+rVV10 relaxation in VASP, 6 runs (98 to 104 atoms): 401 to 1,350 s each on 16 vCPUs (AMD EPYC, Intel Xeon).", "r²SCAN response to a field in VASP, 4 runs (98 to 104 atoms): 2,039 to 3,734 s each on 16 vCPUs (AMD EPYC, Intel Xeon).", "r²SCAN+rVV10 force constants in VASP, 4 runs (98 to 104 atoms): 480 to 799 s each on 16 vCPUs (AMD EPYC, Intel Xeon).", "r²SCAN+rVV10 elastic constants in VASP, 6 runs (98 to 104 atoms): 810 to 1,613 s each on 16 vCPUs (AMD EPYC, Intel Xeon).", "HSE06 levels in VASP, 4 runs (98 to 104 atoms): 232 to 400 s each on 16 vCPUs (AMD EPYC, Intel Xeon).", "r²SCAN optical spectrum in VASP, 4 runs (98 to 104 atoms): 537 to 852 s each on 16 vCPUs (Intel Xeon)."]}